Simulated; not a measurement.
{"formula": "CoAlW2O8", "space_group": "P-1", "property": "electric field gradients and quadrupole couplings", "method": {"name": "r²SCAN+U (U = 2.3 eV on Co and 3 eV on W)", "program": "dft", "known_error": "In our tests on 74 crystals, none a known magnet or with a U, 83 quadrupole couplings lay typically 10% from the measured ones, but small ones can be far off, and in four salts with nearly degenerate d orbitals Fe's Mössbauer splittings were mostly 1.6 to 3 times too large."}, "notes": ["The gradients are for atoms at rest. Vzz is the tensor's principal value of largest size. A coupling is the size of eQVzz/h, for the isotope's tabulated quadrupole moment Q (Stone, IAEA, INDC(NDS)-0833, 2021). A site's number counts its element's sites in the structure's order.", "Spin–orbit coupling is left out, which can move the gradients at and beside W. In our tests it moved some heavy elements' by next to nothing, and Bi's in Bi₂Se₃ by over half.", "We haven't compared a gradient at W1 and W2 with measurement, so the known error doesn't cover it.", "The gradients are those of the magnetic state, whose order, uneven filling of the orbitals or slight distortion can give a site a gradient or an asymmetry that the structure's symmetry forbids. Where it makes a site's atoms differ, the largest is given. An NQR line leaves out the hyperfine field of that order, which would split it.", "The remaining notes are on the crystal's structure and ground state.", "The gap in r²SCAN+U may be too narrow, but a U on Mo or W can also open a gap in a crystal that is really a metal.", "The magnetic orders were compared without spin–orbit coupling, which is strong on W, and can change which is lowest.", "r²SCAN+U can choose the wrong magnetic order, or give one to a crystal that really has none."], "caution": "Some of these results are doubtful; see the notes after them.", "structure": {"cell": {"a": 4.993, "b": 5.557, "c": 9.071, "alpha": 90.46, "beta": 89.26, "gamma": 89.06}, "sites": [["Co", "2i", 0.2441, 0.1468, 0.2602], ["Al", "2i", 0.2549, 0.1577, 0.7409], ["W", "2i", 0.2446, 0.6777, 0.9969], ["W", "2i", 0.2444, 0.6625, 0.4962], ["O", "2i", 0.0641, 0.384, 0.1108], ["O", "2i", 0.0696, 0.8604, 0.1352], ["O", "2i", 0.0837, 0.3799, 0.6235], ["O", "2i", 0.1208, 0.8888, 0.6328], ["O", "2i", 0.3843, 0.8955, 0.8745], ["O", "2i", 0.4102, 0.3839, 0.3923], ["O", "2i", 0.4246, 0.3835, 0.8906], ["O", "2i", 0.425, 0.8665, 0.356]], "relaxed_in": "r²SCAN+U (U = 2.3 eV on Co and 3 eV on W)", "starting_structure": "a calculated one from the Materials Project"}, "values": {"sites": {"Co": {"Vzz_1e21_V_per_m2": -9.02, "asymmetry": 0.82, "isotope": "59Co", "quadrupole_coupling_size_MHz": 91.6, "highest_NQR_line_MHz": 18.2}, "Al": {"Vzz_1e21_V_per_m2": -1.52, "asymmetry": 0.94, "Vzz_axis": "at 15° to its shortest bond (to O)", "isotope": "27Al", "quadrupole_coupling_size_MHz": 5.38, "highest_NQR_line_MHz": 1.44}, "W1": {"Vzz_1e21_V_per_m2": 16.2, "asymmetry": 0.3}, "W2": {"Vzz_1e21_V_per_m2": 4.45, "asymmetry": 0.89}, "O1": {"Vzz_1e21_V_per_m2": -4.29, "asymmetry": 0.53, "isotope": "17O", "quadrupole_coupling_size_MHz": 2.66, "highest_NQR_line_MHz": 0.759}, "O2": {"Vzz_1e21_V_per_m2": -2.92, "asymmetry": 0.6, "isotope": "17O", "quadrupole_coupling_size_MHz": 1.81, "highest_NQR_line_MHz": 0.51}, "O3": {"Vzz_1e21_V_per_m2": -4.36, "asymmetry": 0.52, "isotope": "17O", "quadrupole_coupling_size_MHz": 2.7, "highest_NQR_line_MHz": 0.773}, "O4": {"Vzz_1e21_V_per_m2": -2.99, "asymmetry": 0.07, "isotope": "17O", "quadrupole_coupling_size_MHz": 1.85, "highest_NQR_line_MHz": 0.554}, "O5": {"Vzz_1e21_V_per_m2": -1.82, "asymmetry": 0.53, "isotope": "17O", "quadrupole_coupling_size_MHz": 1.13, "highest_NQR_line_MHz": 0.323}, "O6": {"Vzz_1e21_V_per_m2": -5.51, "asymmetry": 0.62, "isotope": "17O", "quadrupole_coupling_size_MHz": 3.41, "highest_NQR_line_MHz": 0.961}, "O7": {"Vzz_1e21_V_per_m2": -5.03, "asymmetry": 0.33, "isotope": "17O", "quadrupole_coupling_size_MHz": 3.11, "highest_NQR_line_MHz": 0.915}, "O8": {"Vzz_1e21_V_per_m2": -5.29, "asymmetry": 0.72, "isotope": "17O", "quadrupole_coupling_size_MHz": 3.27, "highest_NQR_line_MHz": 0.907}}}, "ground_state": {"method": "r²SCAN+U", "program": "dft", "energy_above_hull_meV_per_atom": 52, "magnetic_order": "antiferromagnetic"}, "notes_on_the_results": {"notes": ["By Löwdin's projections, Al's p orbital along the axis of Vzz holds 0.44 electrons, and the two across it 0.43 each on average. These counts move charge from anions to cations, so they compare only between sites with like neighbours, and to about 0.03 electron. In our tests an imbalance of under 0.2 electron followed the gradient poorly.", "Where the asymmetry is near 1, Vzz's sign and axis say little.", "The remaining notes are on the crystal's structure and ground state.", "The electrons with a U may settle in several states, and this is the lowest that a search found in this cell.", "A U works against bonds between atoms of Mo or W, and favours moments in their place: in our tests with r²SCAN, it removed the pairs of MoO₂'s measured structure, and took the real La₂Mo₂O₇ from 9 to 67 meV per atom above the hull. Here such atoms have moments and lie near enough to bond, so those moments, the structure and any gap may be false, and the crystal may seem more stable than it is."]}, "run_times": {"this_property": ["r²SCAN+U single point with electric field gradients (48 atoms, 80 k-points, spin-polarised): 2.9 min on 16 vCPUs (AMD EPYC).", "r²SCAN+U single point (48 atoms, 80 k-points, spin-polarised): 3.5 min on 16 vCPUs (AMD EPYC).", "Together these used 1.7 vCPU-hours."]}}